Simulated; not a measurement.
{"conductor": "Mo (bcc)", "boundary": "Σ5 (310)[001] symmetric tilt boundary", "disorientation_deg": 36.9, "guest": "Al", "series": ["The resistance that guests add to the Σ5 (310)[001] symmetric tilt boundary of Mo (bcc)", "The resistance that Al adds to conductors' grain boundaries"], "method": "Landauer transmission at zero bias between two semi-infinite perfect crystals, from plane-wave PAW DFT in our DFT code, in r²SCAN, PBEsol and LAK (the meta-GGA of Lebeda, Aschebrock and Kümmel), all on one structure. The junction's potential comes from a slab of 49 atoms, with about 15 Å or more of each crystal, k-points that span 38 Å or more, a Gaussian smearing of 0.1 eV and no search for lower electronic states. Each crystal's potential comes from a bulk run of its own. The plane waves fade out smoothly around 450 eV in r²SCAN, 300 eV in PBEsol and 570 eV in LAK. The conductance per area, G, is averaged over the electrons' energies at 300 K, with the atoms at rest, and is summed over 1,651 inequivalent k-points in r²SCAN, which the program refined. With G₁ and G₂ the perfect crystals' ballistic conductances, the specific resistance is 1/G − (1/G₁ + 1/G₂)/2, a formula that takes the arriving electrons' directions to be randomised. 1 fΩ m² is 10⁻¹⁵ Ω m². Those sizes and methods are of the cell with 6.37 guests per nm². The clean boundary has the same cutoffs, in its own repeat.", "structure_found_by": "The clean boundary is flat, ordered and at 0 K. 1,734 trials on interatomic potentials, ranked by the learned potential PET-MAD, proposed its forms. r²SCAN relaxed the best in a periodic bicrystal, whose boundaries are about 13 Å apart, and this is the lowest that ended soundly, or the simplest that ties with it. It was then set between two perfect crystals at r²SCAN's lattice, which were held at the offset of that bicrystal's grains, and r²SCAN relaxed the 19 Å between them again, in a slab with about 7 Å or more of each. At 1.27 guests per nm², a learned potential proposed the guest's sites, r²SCAN relaxed 6 of them, and the lowest sound one was taken. Each denser cell starts from that site in a smaller repeat, with no new search, so it needn't be the lowest form at its coverage, and whether it would form wasn't calculated. Every cell was relaxed as a bicrystal with guests at one of its two boundaries, whose grains could part and slide, and then between perfect crystals as the clean one was. The guests are an ordered array, and not a random one. The dilute guest had no moment over 0.1 μB, so no cell has spin.", "tests": "On 15 ordered grain boundaries in 11 conductors, 25 Å of each crystal in the slab changed the resistance by at most 0.5%. Relaxing a region about 10 Å thicker around each of those boundaries changed its resistance by at most 2%. As a second code, SIESTA with TBtrans repeated 200 of our smaller ordered boundaries in PBEsol, on the same structures and by the same formula. Of those, 95 had a guest, and 183 were drawn at random. It gave no result on 2 more. Our DFT code's whole resistance differed from SIESTA's by a median 1.3%, and by at most 20%. In seven null tests, in which the guest was the host's own atom in a shaken supercell, the resistance came within 1.5% of the clean boundary's, and our margin for a real change is twice that. Without the refined run, what the guests add in the main method moved by a median 0.2% of the clean boundary's resistance, and by at most 3%, in 51 cells of 19 cases. A null test at copper's coherent twin was then 3.6% off, so without that run the margin is 7% at a boundary that reflects under a tenth.", "lab_check": "We found no usable measurement of what a known amount of an impurity adds to a boundary's resistance. On elemental metals' clean boundaries this method missed its lab check, as in earlier studies, since real polycrystals resisted up to several times as much.", "the_dilute_site": {"about": "In r²SCAN, PBEsol and RPBE, on r²SCAN's structures, scaled to each method's lattice, at a fixed length and at 0 K. A negative energy favours the boundary over the guest's lowest site in the bulk. In 20 tests, twice the area moved such an energy by about 0.04 eV on average (3 to 6% of the mean size), and by 0.2 eV at most. The lab check above isn't of these energies.", "sort": "in place of Mo", "distance_from_the_boundary's_plane_A": 1.25, "segregation_energy_eV": {"r²SCAN": -0.14, "PBEsol": -0.1, "RPBE": -0.12}}, "by_coverage": [{"guests_per_nm2": 1.27, "guests'_spacing_along_their_rows_and_between_those_A": [9.3, 8.4], "doubts": ["Some of these results are doubtful; see the notes after them."], "results": {"r²SCAN": {"specific_resistance_fOhm_m2": 0.817, "conductance_per_fOhm_m2": 0.6128, "perfect_crystal's_ballistic_conductance_per_fOhm_m2": 1.23, "percent_of_channels_reflected": 50.0, "program's_estimate_of_the_k_sum's_error_in_the_conductance_percent": 0.8}, "PBEsol": {"specific_resistance_fOhm_m2": 0.778, "conductance_per_fOhm_m2": 0.6376, "perfect_crystal's_ballistic_conductance_per_fOhm_m2": 1.27, "percent_of_channels_reflected": 49.6, "program's_estimate_of_the_k_sum's_error_in_the_conductance_percent": 0.8}, "LAK": {"specific_resistance_fOhm_m2": 0.861, "conductance_per_fOhm_m2": 0.5858, "perfect_crystal's_ballistic_conductance_per_fOhm_m2": 1.18, "percent_of_channels_reflected": 50.5, "program's_estimate_of_the_k_sum's_error_in_the_conductance_percent": 0.7}}, "clean_boundary's_specific_resistance_fOhm_m2": {"r²SCAN": 0.668, "PBEsol": 0.638, "LAK": 0.703}, "added_resistance_fOhm_m2": {"r²SCAN": 0.149, "PBEsol": 0.141, "LAK": 0.158}, "added_as_percent_of_the_clean": {"r²SCAN": 22, "PBEsol": 22, "LAK": 23}, "agreement": "All 3 methods with a value have it raise the resistance, by 22% to 23%.", "in_r²SCAN": {"guest's_neighbours_within_1.25_times_its_shortest_bonds_A": {"Mo": [2.58, 2.65, 2.68, 2.7, 2.7, 2.73, 2.99, 3.02, 3.05, 3.06, 3.19, 3.23]}, "widening_over_the_clean_boundary_A": 0.0, "grains'_slide_from_the_start_A": 0.03, "largest_change_in_a_distance_under_3.5_A_from_the_start_A": 0.01, "guest's_Bader_charge_e": 1.11}, "notes_on_the_results": {"doubts": ["In r²SCAN and PBEsol and LAK this cell or the clean one lacks the second, refined self-consistent run, so their difference is less sure."]}}, {"guests_per_nm2": 3.19, "guests'_spacing_along_their_rows_and_between_those_A": [5.2, 6.0], "doubts": ["Some of these results are doubtful; see the notes after them."], "results": {"r²SCAN": {"specific_resistance_fOhm_m2": 0.995, "conductance_per_fOhm_m2": 0.5524, "perfect_crystal's_ballistic_conductance_per_fOhm_m2": 1.23, "percent_of_channels_reflected": 55.0, "program's_estimate_of_the_k_sum's_error_in_the_conductance_percent": 0.7}, "PBEsol": {"specific_resistance_fOhm_m2": 0.955, "conductance_per_fOhm_m2": 0.5733, "perfect_crystal's_ballistic_conductance_per_fOhm_m2": 1.27, "percent_of_channels_reflected": 54.8, "program's_estimate_of_the_k_sum's_error_in_the_conductance_percent": 0.8}, "LAK": {"specific_resistance_fOhm_m2": 1.04, "conductance_per_fOhm_m2": 0.5292, "perfect_crystal's_ballistic_conductance_per_fOhm_m2": 1.18, "percent_of_channels_reflected": 55.3, "program's_estimate_of_the_k_sum's_error_in_the_conductance_percent": 0.7}}, "clean_boundary's_specific_resistance_fOhm_m2": {"r²SCAN": 0.668, "PBEsol": 0.638, "LAK": 0.703}, "added_resistance_fOhm_m2": {"r²SCAN": 0.327, "PBEsol": 0.317, "LAK": 0.341}, "added_as_percent_of_the_clean": {"r²SCAN": 49, "PBEsol": 50, "LAK": 49}, "agreement": "All 3 methods with a value have it raise the resistance, by 49% to 50%.", "in_r²SCAN": {"guest's_neighbours_within_1.25_times_its_shortest_bonds_A": {"Mo": [2.56, 2.65, 2.68, 2.69, 2.69, 2.74, 2.98, 3.01, 3.06, 3.06, 3.24, 3.25]}, "widening_over_the_clean_boundary_A": -0.02, "grains'_slide_from_the_start_A": 0.08, "largest_change_in_a_distance_under_3.5_A_from_the_start_A": 0.06, "guest's_Bader_charge_e": 1.12}, "notes_on_the_results": {"doubts": ["In r²SCAN and PBEsol and LAK this cell or the clean one lacks the second, refined self-consistent run, so their difference is less sure."]}}, {"guests_per_nm2": 6.37, "guests'_spacing_along_their_rows_and_between_those_A": [3.2, 5.0], "doubts": ["Some of these results are doubtful; see the notes after them."], "results": {"r²SCAN": {"specific_resistance_fOhm_m2": 1.61, "conductance_per_fOhm_m2": 0.4122, "perfect_crystal's_ballistic_conductance_per_fOhm_m2": 1.23, "percent_of_channels_reflected": 66.4, "program's_estimate_of_the_k_sum's_error_in_the_conductance_percent": 0.8}, "PBEsol": {"specific_resistance_fOhm_m2": 1.53, "conductance_per_fOhm_m2": 0.4319, "perfect_crystal's_ballistic_conductance_per_fOhm_m2": 1.27, "percent_of_channels_reflected": 65.9, "program's_estimate_of_the_k_sum's_error_in_the_conductance_percent": 0.8}, "LAK": {"specific_resistance_fOhm_m2": 1.7, "conductance_per_fOhm_m2": 0.3937, "perfect_crystal's_ballistic_conductance_per_fOhm_m2": 1.19, "percent_of_channels_reflected": 66.8, "program's_estimate_of_the_k_sum's_error_in_the_conductance_percent": 0.8}}, "clean_boundary's_specific_resistance_fOhm_m2": {"r²SCAN": 0.668, "PBEsol": 0.638, "LAK": 0.703}, "added_resistance_fOhm_m2": {"r²SCAN": 0.944, "PBEsol": 0.887, "LAK": 0.993}, "added_as_percent_of_the_clean": {"r²SCAN": 141, "PBEsol": 139, "LAK": 141}, "agreement": "All 3 methods with a value have it raise the resistance, by 139% to 141%.", "in_r²SCAN": {"guest's_neighbours_within_1.25_times_its_shortest_bonds_A": {"Mo": [2.58, 2.58, 2.58, 2.63, 2.63, 2.66, 2.66, 2.77, 2.95], "Al": [3.15, 3.15]}, "widening_over_the_clean_boundary_A": -0.17, "grains'_slide_from_the_start_A": 0.88, "largest_change_in_a_distance_under_3.5_A_from_the_start_A": 0.67, "guest's_Bader_charge_e": 1.15}, "notes_on_the_results": {"doubts": ["From its start at the searched site the grains slid by 0.9 Å, and neighbours' distances changed by up to 0.7 Å. So the boundary has changed its form, and the added resistance includes that.", "In r²SCAN and PBEsol and LAK this cell or the clean one lacks the second, refined self-consistent run, so their difference is less sure."]}}], "the_boundary": {"about": "In r²SCAN, for the clean boundary in the periodic bicrystal. A bond joins atoms within 3.8 Å. An atom is disturbed if its neighbours lie, as a root mean square, over a tenth of the shortest bond from their places in either grain.", "lattice_constants_A": [3.151, 3.151, 3.151], "energy_J_m2": 1.835, "excess_volume_A3_per_A2": 0.24, "repeat's_area_A2": 15.7, "the_boundary's_plane_is": "no mirror or glide plane", "disturbed_atoms_per_nm2": 31.9, "net_bonds_missing_per_nm2": 12.7, "shortest_distances_A": {"bicrystal": {"Mo–Mo": 2.53}, "bulk": {"Mo–Mo": 2.73}}}, "structure_at_6.37_guests_per_nm2": {"guest's_place_among_the_atoms_between_counted_from_0": 8, "repeat_in_the_plane_A": [[3.1508, 0.0, 0.0], [1.5754, 4.9818, 0.0]], "lower_crystal": {"fills_the_heights_below_A": 3.612, "vectors_A": [[3.1508, 0.0, 0.0], [-1.5754, 4.9818, 0.0], [-1.5754, 1.9927, 0.9964]], "atoms_A": [["Mo", 1.243, 3.5, 7.099]]}, "atoms_between_A": [["Mo", 1.243, 2.505, 4.109], ["Mo", 2.818, 4.501, 5.12], ["Mo", 2.818, 1.508, 6.107], ["Mo", 1.243, 3.492, 7.096], ["Mo", 1.243, 0.518, 8.095], ["Mo", 2.818, 2.487, 9.12], ["Mo", 4.394, 4.542, 10.006], ["Mo", 1.243, 1.365, 11.216], ["Al", 2.818, 3.441, 11.726], ["Mo", 4.394, 4.968, 13.172], ["Mo", 2.818, 2.889, 14.248], ["Mo", 1.242, 0.935, 15.128], ["Mo", 1.242, 3.909, 16.157], ["Mo", 2.818, 1.912, 17.165], ["Mo", 2.817, 4.919, 18.132], ["Mo", 1.242, 2.924, 19.137], ["Mo", 2.817, 0.925, 20.144], ["Mo", 2.817, 3.917, 21.131], ["Mo", 1.241, 1.926, 22.132]], "upper_crystal": {"fills_the_heights_above_A": 22.631, "vectors_A": [[-3.1508, 0.0, 0.0], [1.5754, -4.9818, 0.0], [1.5754, -1.9927, 0.9964]], "atoms_A": [["Mo", 1.241, 2.92, 19.144]]}}, "run_times": ["r²SCAN relaxation between two leads, in our DFT code, 2 runs (33 atoms): 31 to 155 s each on 16 vCPUs (AMD EPYC, Intel Xeon).", "r²SCAN relaxation of a bicrystal and its third vector, in our DFT code (130 atoms): 269 s on 32 vCPUs (AMD EPYC).", "r²SCAN relaxation of a bicrystal and its third vector, in our DFT code (130 atoms): 11 s on one H200.", "r²SCAN relaxation between two leads, in our DFT code, 2 runs (66 to 165 atoms): 157 to 1,141 s each on 32 vCPUs (AMD EPYC 9755, Intel Xeon).", "r²SCAN transmission in our DFT code (245 atoms): 328 s on one H100.", "PBEsol transmission in our DFT code (245 atoms): 431 s on one H100.", "LAK transmission in our DFT code (245 atoms): 417 s on one H100.", "r²SCAN transmission in our DFT code, 2 runs (49 atoms): 608 to 1,911 s each on 16 vCPUs (AMD EPYC, Intel Xeon Platinum 8259CL).", "PBEsol transmission in our DFT code, 2 runs (49 atoms): 558 to 1,401 s each on 16 vCPUs (AMD EPYC, Intel Xeon Platinum 8375C).", "LAK transmission in our DFT code, 2 runs (49 atoms): 961 to 1,376 s each on 16 vCPUs (AMD EPYC, Intel Xeon 6975P-C).", "r²SCAN relaxation of a bicrystal and its third vector, in our DFT code, 4 runs (26 to 52 atoms): 18 to 119 s each on 16 vCPUs (AMD EPYC, Intel Xeon).", "r²SCAN transmission in our DFT code (98 atoms): 996 s on 32 vCPUs (AMD EPYC).", "PBEsol transmission in our DFT code (98 atoms): 1,715 s on 32 vCPUs (AMD EPYC 9755).", "LAK transmission in our DFT code (98 atoms): 1,855 s on 32 vCPUs (Intel Xeon)."]}